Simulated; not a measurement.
{"formula": "CsTiBr3", "space_group": "C2/m", "property": "Bader charges", "method": {"name": "r²SCAN+U+rVV10 (U = 1.4 eV on Ti), with Bader's analysis of the density", "program": "our DFT code", "known_error": "In our tests on over 100 crystals, our DFT code's and VASP's mean charges of an element differed by 0.01 e in the median, and by about 0.3 e at most, in perchlorates, where our DFT code's match a calculation with all the electrons."}, "notes": ["A Bader charge is not an oxidation state: in a salt it's usually smaller, and in an alloy it also counts how the atoms share the space.", "Our own script averages the atoms' charges, and gives any maximum of the density on a bond between two like atoms of a non-metal or metalloid to those atoms.", "The remaining notes are on the crystal's structure and ground state.", "The crystal's structure is within 0.1 Å of space group P6_3/mmc.", "In our tests on five chlorides and bromides, the gap in r²SCAN with a U was up to 1.5 eV too narrow.", "r²SCAN+U+rVV10 can choose the wrong magnetic order, or give one to a crystal that really has none.", "With a U, an order of the d orbitals can distort a crystal far more than it really does."], "caution": "The crystal's structure or ground state is in some doubt; see the notes after the results.", "values": {"mean_charges_e": {"Cs": 0.87, "Ti": 1.43, "Br": -0.77}, "mean_basin_volumes_Å3": {"Cs": 38.4, "Ti": 12.4, "Br": 36.8}}, "structure": {"cell": {"a": 13.143, "b": 7.563, "c": 6.491, "beta": 90.43}, "sites": [["Cs", "4i", 0.3331, 0, 0.2499], ["Ti", "2a", 0, 0, 0], ["Ti", "2c", 0, 0, 0.5], ["Br", "4i", 0.165, 0, 0.7528], ["Br", "8j", 0.0818, 0.2482, 0.2539]], "relaxed_in": "r²SCAN+U+rVV10 (U = 1.4 eV on Ti)", "starting_structure": "a measured one from the Crystallography Open Database"}, "ground_state": {"method": "r²SCAN+U+rVV10", "program": "our DFT code", "energy_above_hull_meV_per_atom": 0, "magnetic_order": "antiferromagnetic", "kind_of_order_is_decided_in_this_method": false}, "notes_on_the_results": {"notes": ["The remaining notes are on the crystal's structure and ground state.", "The crystal's relaxation began in space group P6_3/mmc with 10 atoms in the primitive cell, and didn't keep that symmetry.", "The magnetic order is undecided, since the lowest states are too close to rank with confidence.", "The gap depends on the order: in r²SCAN+U+rVV10 and on the same k-points, another state, with a net moment of 2.0 μB per formula unit, has a gap that is 0.12 eV narrower."]}, "run_times": {"this_property": ["Our DFT code, r²SCAN+U+rVV10 single point with Bader charges (20 atoms, 72 k-points, spin-polarised): 61 s on 16 vCPUs (AMD EPYC)."]}}